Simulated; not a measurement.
{"formula": "MgNi3", "space_group": "R-3m", "property": "orbital make-up of the electronic states", "method": {"name": "r²SCAN, with Löwdin's projections of the states", "program": "our DFT code", "known_error": "In our tests on 61 crystals, our DFT code and VASP agreed within 0.05 eV on a centre and 1 point on a share nine times in ten, but another choice of orbitals often changes a share by 10 to 60% of itself, and typically moves a centre by 0.1 eV, or by 0.3 for an early metal's d and 0.7 for a metal's p."}, "notes": ["Our DFT code projects the states on free atoms' orbitals, made orthogonal by Löwdin's method, and our own script averages over energy, so counts and shares are approximate.", "A shell's centre is the mean energy of the middle 80% of its filled states, over all its element's atoms, and its marks are the means around their 10% and 90% points. Its count includes its share of the bonds, so a formally empty shell has one too.", "Energies are from the Fermi level, and states are counted down to −12 eV. A shell may have gaps between its marks, so its centre is a mean and needn't be a level. Weight in a distant band can pull a mark far out, and the centre too.", "Densities of states are of both spins, and are converged to about 5%, except beside narrow peaks and in dips. Those at the Fermi level are averaged over about 0.1 eV, so beside a steep edge they take in its tail.", "The rest of the states lies in shells that aren't named, such as most elements' outer s, or in no orbital, as between the atoms. Most metals' empty p shells aren't projected on, so their neighbours' counts and shares take in part of that weight.", "The remaining notes are on the crystal's structure and ground state.", "r²SCAN can give a metal moments that are too large, or that the real one lacks, and can choose the wrong order."], "caution": "The crystal's structure or ground state is in some doubt; see the notes after the results.", "values": {"filled_shells": {"Ni 3d": {"electrons_per_atom": 8.9, "centre_eV": -1.98, "lower_mark_eV": -3.7, "upper_mark_eV": -0.5}}, "states_at_the_fermi_level_per_eV_per_atom": 0.76, "mean_states_per_eV_per_atom_in_ranges_from_the_fermi_level": {"−1.5 to 0 eV": 1.85, "−0.3 to 0 eV": 1.01, "0 to 0.3 eV": 0.67, "0 to 1.5 eV": 0.51}, "shares_at_the_fermi_level_percent": {"Ni 3d": 83, "the rest": 17}, "states_at_the_fermi_level_per_eV_per_atom_of_its_element": {"Ni 3d": 0.84}}, "structure": {"cell": {"a": 4.724, "c": 23.411}, "sites": [["Mg", "3a", 0, 0, 0], ["Mg", "6c", 0, 0, 0.142], ["Ni", "3b", 0, 0, 0.5], ["Ni", "6c", 0, 0, 0.3337], ["Ni", "18h", 0.1656, 0.8344, 0.2499]], "relaxed_in": "r²SCAN", "starting_structure": "a calculated one from the Open Quantum Materials Database"}, "ground_state": {"method": "r²SCAN", "program": "our DFT code", "energy_above_hull_meV_per_atom": 43, "magnetic_order": "ferromagnetic"}, "notes_on_the_results": {"notes": ["Within 1.5 eV of the Fermi level the density of states, per eV and atom and averaged over about 0.1 eV, is highest (2.38) at −1.15 eV. Within 1.5 eV of the Fermi level it is lowest (0.34) at +1.15 eV.", "The remaining notes are on the crystal's structure and ground state.", "Learned potentials relaxed some other structures of this formula and put them higher, and DFT didn't calculate them, so one may still be lower."]}, "run_times": {"this_property": ["Our DFT code, r²SCAN single point with density of states (12 atoms, 9×9×9 k-mesh, 16×16×16 k-mesh for the density of states, spin-polarised): 2.6 min on 16 vCPUs (Intel Xeon)."]}}